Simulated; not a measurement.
{"formula": "HfNiRhAu", "space_group": "Pmmm", "property": "electric field gradients and quadrupole couplings", "method": {"name": "r²SCAN", "program": "our DFT code", "known_error": "These runs use's own PAW data, which differ from the ground state's."}, "notes": ["The gradients are for atoms at rest. Vzz is the tensor's principal value of largest size. A coupling is the size of eQVzz/h, for the isotope's tabulated quadrupole moment Q (Stone, IAEA, INDC(NDS)-0833, 2021).", "Spin–orbit coupling is left out, which can move the gradients at and beside Hf and Au. In our tests it moved some heavy elements' by next to nothing, and Bi's in Bi₂Se₃ by over half."], "caution": "Some of these results are doubtful; see the notes after them.", "values": {"sites": {"Hf": {"Vzz_1e21_V_per_m2": -3.13, "asymmetry": 0.49, "isotope": "177Hf", "quadrupole_coupling_size_MHz": 255, "highest_NQR_line_MHz": 53.3}, "Ni": {"Vzz_1e21_V_per_m2": -2.87, "asymmetry": 0.5, "isotope": "61Ni", "quadrupole_coupling_size_MHz": 11.2, "highest_NQR_line_MHz": 5.85}, "Rh": {"Vzz_1e21_V_per_m2": -8.96, "asymmetry": 0.34}, "Au": {"Vzz_1e21_V_per_m2": 10.5, "asymmetry": 0.27, "Vzz_axis": "along b", "isotope": "197Au", "quadrupole_coupling_size_MHz": 138, "highest_NQR_line_MHz": 70.0}}}, "structure": {"cell": {"a": 3.726, "b": 3.911, "c": 4.14}, "sites": [["Hf", "1a", 0, 0, 0], ["Ni", "1d", 0.5, 0, 0.5], ["Rh", "1f", 0.5, 0.5, 0], ["Au", "1g", 0, 0.5, 0.5]], "relaxed_in": "r²SCAN", "starting_structure": "a calculated one from the Alexandria database"}, "ground_state": {"method": "r²SCAN", "program": "our DFT code", "energy_above_hull_meV_per_atom": 0, "magnetic_order": "none"}, "notes_on_the_results": {"notes": ["By Löwdin's projections in our DFT code, Au's d orbitals hold 9.52 electrons, and dxy + dx²−y² − (dxz + dyz)/2 − dz² is +0.02, with z along the axis of Vzz. These counts move charge from anions to cations, so they compare only between sites with like neighbours, and to about 0.03 electron. A positive imbalance makes Vzz more positive, but uneven p orbitals, which aren't counted, often outweigh it.", "The gradient at Au is less sure than the known error says. Those of linear gold(I) were 11 to 38% too small, and those of square-planar gold(III) up to 1.9 mm/s off, most of all where the measured one is near zero.", "The gradient at Ni is less sure than the known error says. In our repeats of gradients over 0.3 × 10²¹ V/m² that passed our other checks, our DFT code's and VASP's sizes differed by over a quarter at 17 of 48 sites of Ni, against 4% of the sites of most other elements.", "At Hf, Ni and Rh, a coarser mesh of k-points may change the gradient by up to a quarter, or by 0.04 × 10²¹ V/m² where it is small."]}, "run_times": {"this_property": ["Our DFT code, r²SCAN single point with electric field gradients (4 atoms, 15,960 k-points): 58 s on 16 vCPUs (Intel Xeon).", "Our DFT code, r²SCAN single point with electric field gradients on a coarser k-mesh as a check (4 atoms, 6,300 k-points): 56 s on 4 vCPUs (Intel Xeon).", "Our DFT code, r²SCAN single point (4 atoms, 3,432 k-points): 44 s on 4 vCPUs (AMD EPYC).", "Together these used 22 vCPU-minutes."]}}